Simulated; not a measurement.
{"formula": "GeTe", "space_group": "R3m", "property": "a dopant's or impurity's charge states, levels and formation energy", "of": {"defect": "V on Ge's site"}, "series": ["Guests on Ge's site in GeTe (R3m)", "V on Ge's site in different crystals"], "results": {"r²SCAN+rVV10": {"method": {"name": "r²SCAN+rVV10 supercell at one k-point, searched from several starting structures in PBEsol, corrected for its size, and set against HSE06's band edges, with the energies of the states that are stable or nearly so from a larger supercell of 100 atoms at four k-points", "program": "VASP 6.6.1 for the supercells and the alignment of the band edges, and our DFT code for the host's permittivities, gap in HSE06 and competing phases, with our own scripts for the search, the relaxations and the size correction", "known_error": "As it's run here, against 45 measured levels of 3d metals on a site (19 in Si or Ge), this method was 0.21 eV off on average, or 17% of the gap (101% at worst), and mostly too high, where guessing mid-gap is 24% off. Any that it didn't find in the gap (8) count as at its edge. That missed our pass mark, since it often mistook the change from one guest to another. As it's run here, 30 levels of 3d metals were 0.19 eV from measured ones on average, or 22% of their mean depth, and mostly too high. Any that it didn't find in the gap (1) count as at its edge. For impurities of all sorts it missed our pass mark in Ge, since it lacked over a fifth of the levels and it often mistook the change from one guest to another: 29 levels were 24% of the gap off on average, and mostly too high. The tests of the method as it's run here weren't blind: the calculation, and our rules for which values count, were refined after results on those cases had been seen, though nothing was fitted to them. With earlier builds and no larger supercell, a blind test passed our mark on 28 levels of Ti to Cu, nearly all in tetrahedral semiconductors, whose depths were 0.18 eV from measured ones on average (21% of the mean depth), though both in gaps of over 3.5 eV were 0.8 eV too high. Formation energies were checked only for 8 interstitial 3d metals in Si, and were 0.43 eV (16%) from measured ones on average, and mostly too low.", "formation_energies": "They are VASP's, all lowered by 0.04 eV, which is our DFT code's difference from it on single points at a charge of 0, each with its own elements. That is because VASP's PAW files here are lighter."}, "values": {"host_band_gap_in_HSE06_eV": 0.72, "stable_charges": [0], "transition_levels": [], "formation_energy_with_fermi_level_at_valence_band_top_eV": {"+1": 1.09, "0": 0.82}, "formation_energy_with_fermi_level_in_mid_gap_eV": 0.82, "growth_for_these_energies": {"favours_the_defect": "most", "chemical_potentials_from_elements_at_0_K_eV": {"V": -1.49, "Ge": 0.0}, "in_equilibrium_with": ["elemental Ge", "solid VTe₂ (structure by analogy)"]}, "unpaired_electrons": {"0": 3}}, "bader_charges": {"method": "Bader's partition of r²SCAN+rVV10's density in our DFT code, on VASP's structures and spins, in units of e. They are usually much smaller than formal charges.", "by_the_cell's_charge": {"0": {"guest": 1.06, "atom_that_it_replaces": 0.39, "nearest_neighbours": [{"element": "Te", "count": 6, "mean_charge": -0.52, "in_the_perfect_crystal": -0.39}]}}}, "second_code": {"method": "Our DFT code repeated the stable states in r²SCAN+rVV10 as single points on VASP's structures and spins, with its own PAW files and its own energies of the elements. It then searched each for a lower electronic state, with the spin free and the atoms held. The structures, the band edges, any change in a larger supercell and any hydrogen-like estimate are taken from the first calculation, so those aren't checked.", "formation_energy_from_the_elements_in_mid_gap": {"VASP_eV": -0.63, "dft_eV": -0.67, "difference_as_percent": -6.5}, "search_by_charge": {"0": "It found no state more than 0.05 eV lower."}}}, "HSE06": {"method": {"name": "HSE06 supercell at one k-point, with the atoms relaxed from where r²SCAN+rVV10 left them after a search in PBEsol, and corrected for its size, with r²SCAN+rVV10's changes of energy in a larger supercell of 100 atoms at four k-points", "program": "Our DFT code, after the semilocal runs in VASP 6.6.1, with our own scripts for the search, the relaxations and the size correction", "known_error": "As it's run here, against 45 measured levels of 3d metals on a site (19 in Si or Ge), this method was 0.18 eV off on average, or 16% of the gap (101% at worst), where guessing mid-gap is 24% off. Any that it didn't find in the gap (7) count as at its edge. That missed our pass mark, since it often mistook the change from one guest to another. As it's run here, 30 levels of 3d metals were 0.18 eV from measured ones on average, or 21% of their mean depth. Any that it didn't find in the gap (5) count as at its edge. For impurities of all sorts it missed our pass mark in Ge, since it lacked over a fifth of the levels and it often mistook the change from one guest to another: 30 levels were 24% of the gap off on average, and mostly too high. The tests of the method as it's run here weren't blind: the calculation, and our rules for which values count, were refined after results on those cases had been seen, though nothing was fitted to them."}, "values": {"host_band_gap_eV": 0.72, "stable_charges": [0], "transition_levels": []}}, "DD-RSH-CAM": {"method": {"name": "DD-RSH-CAM supercell at one k-point, with the atoms relaxed from where r²SCAN+rVV10 left them after a search in PBEsol, and corrected for its size, with r²SCAN+rVV10's changes of energy in a larger supercell of 100 atoms at four k-points", "program": "Our DFT code, after the semilocal runs in VASP 6.6.1, with our own scripts for the search, the relaxations and the size correction", "known_error": "As it's run here, against 42 measured levels of 3d metals on a site (19 in Si or Ge), this method was 0.23 eV off on average, or 19% of the gap (89% at worst), where guessing mid-gap is 24% off. Any that it didn't find in the gap (7) count as at its edge. That missed our pass mark, since it often mistook the change from one guest to another. It gave no value for 3 more. As it's run here, 27 levels of 3d metals were 0.44 eV from measured ones on average, or 51% of their mean depth. We count that as a miss. Any that it didn't find in the gap (7) count as at its edge. It gave no value for 3 more, which may be the harder ones. For impurities of all sorts it missed our pass mark in Ge, since it lacked over a fifth of the levels and it often mistook the change from one guest to another: 30 levels were 23% of the gap off on average, and mostly too high. The tests of the method as it's run here weren't blind: the calculation, and our rules for which values count, were refined after results on those cases had been seen, though nothing was fitted to them."}, "values": {"host_band_gap_eV": 0.54, "stable_charges": [0], "transition_levels": []}}}, "formation_energy_from_the_elements_in_mid_gap": {"about": "The guest comes from its element at 0 K, and any atom that it replaces returns to its own, so no compound limits their chemical potentials. The Fermi level is in the middle of HSE06's gap, and each method has its own lowest charge there. The elements have r²SCAN's structures and magnetic orders in each method, but for weak moments and moves worth under 0.05 eV, and any change that r²SCAN found in a larger supercell is added in each. Unless it's noted otherwise, the r²SCAN and rev-vdW-DF2 values are VASP's, shifted by our DFT code's difference from it on single points in r²SCAN. The HSE06 value comes from the same code and supercells as its levels, with no dispersion forces. The rev-vdW-DF2 value comes from single points in VASP on r²SCAN's structures and spins, at each charge within 0.5 eV of the lowest in r²SCAN. HSE06's and rev-vdW-DF2's formation energies haven't been checked against measurements. HSE06's value rests on elemental V, and a hybrid is poorly suited to a metal with partly filled d bands.", "r²SCAN+rVV10": {"program": "VASP, shifted towards our DFT code", "charge": 0, "energy_eV": -0.67}, "HSE06": {"program": "our DFT code", "charge": 0, "energy_eV": -1.51, "by_charge_with_fermi_level_at_valence_band_top_eV": {"0": -1.51}}, "rev-vdW-DF2": {"program": "VASP, shifted towards our DFT code", "charge": 0, "energy_eV": 0.43}, "agreement": {"on_the_sign": "they disagree", "spread_eV": 1.94, "spread_as_percent_of_the_mean_size": 223}}, "explaining_quantities": {"about": "These are for the first supercell, and the charges that came out stable, except those whose energy is only an estimate. Each functional relaxes from the last one's structure, and stops once it's predicted to gain under 8 meV more (16 in r²SCAN, after its first step), so distances may be a few hundredths of an Å off its own minimum, or still the last one's. One k-point can split bonds that should be equal, by as much as 6% for a soft centre in a narrow gap, and so a splitting of that size doesn't show a real distortion. A guest's move off its site may be false too. Orbitals are Kohn–Sham ones at the supercell's one k-point, which misses the band edges, and count from that functional's own valence-band top with no correction for the cell's charge, so they aren't transition levels. The nearest atoms needn't all be bonded.", "host_band_edges_on_r²SCAN+rVV10's_structure_with_the_mean_potentials_aligned": {"r²SCAN+rVV10": {"valence_band_top_eV": 0.0, "conduction_band_bottom_eV": 0.52}, "HSE06": {"valence_band_top_eV": -0.11, "conduction_band_bottom_eV": 0.61}}, "host_static_permittivity_in_r²SCAN_principal_values": [39.2, 105.8, 105.8], "r²SCAN+rVV10": {"moments_and_shares": "within VASP's atomic spheres", "nearest_atoms_of_the_replaced_atom_Å": {"Te": [2.8, 2.86, 2.86, 3.17, 3.18, 3.23]}, "by_charge": {"0": {"nearest_atoms_Å": {"Te": [2.85, 2.86, 2.86, 3.0, 3.0, 3.02]}, "guest_off_its_site_Å": 0.23, "largest_move_of_a_host_atom_Å": 0.14, "the_cell's_moment_μB": 3, "moment_on_the_guest_μB": 2.61, "highest_filled_orbital": {"eV": -0.29, "percent_on_the_guest": 44}, "lowest_empty_orbital": {"eV": 0.77, "percent_on_the_guest": 22}}}}, "HSE06": {"moments_and_shares": "Hirshfeld's and Voronoi's, in our DFT code", "nearest_atoms_of_the_replaced_atom_Å": {"Te": [2.8, 2.86, 2.86, 3.18, 3.18, 3.23]}, "by_charge": {"0": {"nearest_atoms_Å": {"Te": [2.84, 2.85, 2.85, 2.99, 3.0, 3.0]}, "guest_off_its_site_Å": 0.22, "largest_move_of_a_host_atom_Å": 0.13, "the_cell's_moment_μB": 3, "moment_on_the_guest_μB": 2.8, "highest_filled_orbital": {"eV": -0.47, "percent_on_the_guest": 5}, "lowest_empty_orbital": {"eV": 1.08, "percent_on_the_guest": 6}}}}, "DD-RSH-CAM": {"moments_and_shares": "Hirshfeld's and Voronoi's, in our DFT code", "nearest_atoms_of_the_replaced_atom_Å": {"Te": [2.81, 2.87, 2.87, 3.17, 3.17, 3.22]}, "by_charge": {"0": {"nearest_atoms_Å": {"Te": [2.88, 2.89, 2.89, 3.01, 3.01, 3.01]}, "guest_off_its_site_Å": 0.22, "largest_move_of_a_host_atom_Å": 0.11, "the_cell's_moment_μB": 3, "moment_on_the_guest_μB": 2.84, "highest_filled_orbital": {"eV": -0.48, "percent_on_the_guest": 3}, "lowest_empty_orbital": {"eV": 0.88, "percent_on_the_guest": 5}}}}}, "structure": {"host": {"relaxed_in": "r²SCAN+rVV10", "relaxed_by": "our DFT code", "cell": {"a": 4.171, "c": 10.808}, "sites": [["Ge", "3a", 0, 0, 0], ["Te", "3a", 0, 0, 0.4678]], "starting_structure": "a calculated one from the Materials Project"}, "defect_in_r²SCAN+rVV10": {"supercell_vectors_Å": [[0.0, 0.0, -10.808], [10.428, 6.021, -3.603], [0.0, -12.042, -3.603]], "the_16_nearest_atoms_from_the_guest_by_charge_Å": {"0": [["Te", -2.0, -1.16, 1.66], ["Te", 0.03, 2.35, 1.62], ["Te", 2.06, -1.15, 1.62], ["Te", 0.01, -2.36, -1.85], ["Te", -2.04, 1.2, -1.85], ["Te", 2.05, 1.19, -1.87], ["Ge", 2.06, -1.21, -3.39], ["Ge", -0.02, 2.4, -3.38], ["Ge", 2.06, 3.61, 0.22], ["Ge", -2.08, 3.6, 0.24], ["Ge", 4.16, -0.02, 0.22], ["Ge", 2.08, -3.6, 0.24], ["Ge", -2.1, -1.21, -3.39], ["Ge", -2.11, -3.61, 0.24], ["Ge", -4.19, -0.03, 0.24], ["Ge", 2.07, 1.19, 3.83]]}}}, "notes": {"on all the methods": ["Charges from +3 to −3 were calculated, in a supercell of 50 atoms whose images lie 10.8 Å apart. There, at one mean-value k-point, away from Γ, VASP relaxed 53 defect structures with PBEsol, and then, with r²SCAN+rVV10, the best at each charge that the defect held. A relaxation stops, often at its first step in the second functional, once it is predicted to gain under 4 meV more in the first or 8 meV in the second (16 after its first step), and that gain is counted. One that runs out of steps may have up to 50 meV left. The size correction (after Kumagai and Oba) uses a static permittivity of 39 to 106 by axis. Of the structures in PBEsol, 8 began from random distortions, at charges of +1 and 0. Where PBEsol left other forms near the best there, the lowest few were relaxed in r²SCAN+rVV10 too. That stage found no clearly lower state that is counted.", "Only the nearest neighbours are listed, so longer bonds may be left out.", "Every value leaves out spin–orbit coupling, which in r²SCAN+rVV10 narrows the host's gap by 0.10 eV (20%).", "The host was relaxed with its symmetry kept. On a coarser k-mesh that both codes took, VASP's gap with the supercell's PAW files differs from our DFT code's in HSE06 by −0.020 eV (−2.7%), and in DD-RSH-CAM by +0.030 eV (+5.5%).", "DD-RSH-CAM's share of exact exchange comes from the electronic permittivity in r²SCAN, and wasn't made self-consistent. Fitted to the screening in the random-phase approximation on r²SCAN's bands, its inverse range is 1.21 Å⁻¹.", "The search can still miss a lower structure. In 91 settled defects of a random sample, twelve further random starting structures at each charge that they held lowered the least energy at some Fermi level by over 0.1 eV in 11, in r²SCAN's first supercell. The median of those falls was 0.4 eV (17% of the gap), and the largest 1.9 eV. Counting unstable charges too, 27 of 424 states fell by over 0.1 eV. This record's values include no such further random structures.", "To scale any error here, 0.1 eV is 14% of this crystal's gap in HSE06. The tests and other runs of ours that the methods' notes cite mostly used earlier builds of the programs."], "on r²SCAN+rVV10": ["Aligned by the mean electrostatic potential, HSE06's valence-band top lies 0.11 eV below r²SCAN+rVV10's, and its conduction-band bottom 0.09 eV above r²SCAN+rVV10's, whose gap is 0.52 eV with the supercell's settings. Unless it is said below, a deep level stays put while those edges move, so its depth changes by that edge's shift.", "With r²SCAN+rVV10, VASP also relaxed the states that are stable or nearly so in a larger supercell, of 100 atoms whose images lie 14.0 Å apart, and corrected them likewise. That changed their energies by −0.14 eV at +1 and −0.12 eV at 0. In that cell they and the perfect crystal were last relaxed with four k-points in place of one, which by itself changed their energies by up to 0.06 eV, except that a state with a trapped or a widely spread carrier kept one, and takes that change from a state without it. One k-point had distorted the perfect crystal there, by 0.06 Å (root mean square), which the four undid. The first supercell keeps such a distortion, of 0.04 Å in r²SCAN+rVV10, so its structures are less sure. The results include those changes, while the structures are the first cell's. Any other charge takes the change of the nearest one that was repeated. Counting from the valence-band top, the first cell alone gave no level in the gap. A still larger cell might move the formation energy by up to as much again, either way.", "The defect is neutral at every Fermi level, with no level in the gap. No positive state was found to be stable in the gap (though the crossing (+1/0) lies only 0.26 eV inside the valence band). No negative state was found to be stable in the gap (though the crossing (0/−3) lies only 0.19 eV inside the conduction band).", "At a charge of 0, with three unpaired electrons and 90% of the atoms' spin on one V, it has 6 Te at 2.85 to 3.02 Å, where Ge had 6 Te at 2.81 to 3.23 Å.", "Where V has a partly filled d or f shell, its levels are less sure, since r²SCAN misplaces such a shell.", "With the Fermi level at the valence-band top, the formation energy is 2.30 eV at a charge of +3. By these runs that charge is never stable, and in a larger cell the defect may not keep it.", "At a charge of +2, +1 and −3, where it isn't stable, the last carriers may be the band's own, which only so small a cell holds near the defect.", "The chemical potentials rest on energies at 0 K in r²SCAN+rVV10, by our DFT code, of the elements, the host and any competing phases, each relaxed within its symmetry and searched for lower magnetic states in small cells. Those phases were picked from lists of known and predicted crystals by earlier calculations and learned potentials' estimates, so one may have been missed. Unmeasured cells that seem to be only the host with a little of the guest weren't counted."], "on HSE06": ["Our DFT code then relaxed the perfect cell and five of the defect's structures in HSE06, on the same lattice but without dispersion forces. The perfect cell's atoms moved by up to 0.01 Å, which gained 0.01 eV, and the defect's structures were given the same moves beforehand. The valence-band top and the gap of 0.72 eV are HSE06's by our DFT code for the crystal's own cell, whose atoms were relaxed likewise, but on a k-mesh and with its symmetry kept. That hardly changed the gap.", "At each structure's end our DFT code searched for a lower electronic state, with the net spin free. The atoms were held in that search, so it can miss a state that is lower only once they have moved. At a charge of +3 it found a state 0.98 eV lower, with a net moment of 2.0 μB, which isn't counted, since a carrier is in a band or a wide orbital there, which gains too much by exchange with itself in so small a cell.", "With r²SCAN+rVV10, VASP also relaxed the states that are stable or nearly so in a larger supercell, of 100 atoms whose images lie 14.0 Å apart, and corrected them likewise. That changed their energies by −0.14 eV at +1 and −0.12 eV at 0. In that cell they and the perfect crystal were last relaxed with four k-points in place of one, which by itself changed their energies by up to 0.06 eV, except that a state with a trapped or a widely spread carrier kept one, and takes that change from a state without it. One k-point had distorted the perfect crystal there, by 0.06 Å (root mean square), which the four undid. The first supercell keeps such a distortion, of 0.04 Å in r²SCAN+rVV10, so its structures are less sure. HSE06 wasn't run in that cell, and its energies at those charges are given the same changes. Any other charge takes the change of the nearest one that was repeated.", "The defect is neutral at every Fermi level, with no level found in the gap. No positive state was found to be stable in the gap. No negative state was found to be stable in the gap (though the crossing (0/−3) lies only 0.16 eV inside the conduction band).", "Counting from the valence-band top, the study from r²SCAN+rVV10's energies, in the same gap, has no level in the gap.", "At a charge of 0, with three unpaired electrons and 91% of the atoms' spin on one V, it has 6 Te at 2.84 to 3.00 Å, where Ge had 6 Te at 2.81 to 3.24 Å.", "In HSE06 some of the charge is in a band at a charge of +2 and +1, so those are left out.", "The defect's own relaxation in HSE06 gained 0.08 eV at +3, 0.01 eV at 0 and 0.04 eV at −3.", "Where V has a partly filled d or f shell, its levels are less sure, since its starting structures and spins come from semilocal functionals, and a hybrid too can misplace such a shell."], "on DD-RSH-CAM": ["Our DFT code then relaxed the perfect cell and five of the defect's structures in DD-RSH-CAM, on the same lattice but without dispersion forces. The perfect cell's atoms moved by up to 0.01 Å, which gained 0.01 eV, and the defect's structures were given the same moves beforehand. The valence-band top and the gap of 0.54 eV are DD-RSH-CAM's by our DFT code for the crystal's own cell, whose atoms were relaxed likewise, but on a k-mesh and with its symmetry kept. That narrowed the gap by 0.01 eV. DD-RSH-CAM's share of exact exchange falls from 100% at short range to 3% at long range, which is the inverse of the crystal's electronic permittivity, and is half way between at 0.4 Å.", "At each structure's end our DFT code searched for a lower electronic state, with the net spin free. The atoms were held in that search, so it can miss a state that is lower only once they have moved. For the states that count it found none more than 0.03 eV lower.", "With r²SCAN+rVV10, VASP also relaxed the states that are stable or nearly so in a larger supercell, of 100 atoms whose images lie 14.0 Å apart, and corrected them likewise. That changed their energies by −0.14 eV at +1 and −0.12 eV at 0. In that cell they and the perfect crystal were last relaxed with four k-points in place of one, which by itself changed their energies by up to 0.06 eV, except that a state with a trapped or a widely spread carrier kept one, and takes that change from a state without it. One k-point had distorted the perfect crystal there, by 0.06 Å (root mean square), which the four undid. The first supercell keeps such a distortion, of 0.04 Å in r²SCAN+rVV10, so its structures are less sure. DD-RSH-CAM wasn't run in that cell, and its energies at those charges are given the same changes. Any other charge takes the change of the nearest one that was repeated.", "The defect is neutral at every Fermi level, with no level found in the gap. No positive state was found to be stable in the gap. No negative state was found to be stable in the gap (though the crossing (0/−3) lies only 0.14 eV inside the conduction band).", "Counting from the valence-band top, the study from r²SCAN+rVV10's energies, in HSE06's gap of 0.7 eV, has no level in the gap.", "At a charge of 0, with three unpaired electrons and 93% of the atoms' spin on one V, it has 6 Te at 2.88 to 3.01 Å, where Ge had 6 Te at 2.82 to 3.22 Å.", "In DD-RSH-CAM some of the charge is in a band at a charge of +3, +2 and +1, so those are left out.", "The defect's own relaxation in DD-RSH-CAM gained 0.02 eV at 0 and 0.02 eV at −3.", "Where V has a partly filled d or f shell, its levels are less sure, since its starting structures and spins come from semilocal functionals, and a hybrid too can misplace such a shell."]}, "run_times": ["HSE06 single point, with a search for lower states, in our DFT code (50 atoms): 11 s on one H200.", "HSE06 relaxation, with a search for lower states, in our DFT code (50 atoms): 19 s on one H200.", "HSE06 band edges of the host in our DFT code, 2 runs (2 atoms): 7 to 10 s each on 16 vCPUs (AMD EPYC).", "HSE06 relaxation of the host's own cell in our DFT code (2 atoms): 12 s on 8 vCPUs (AMD EPYC).", "HSE06 relaxation, with a search for lower states, in our DFT code, 5 runs (50 atoms): 582 to 2,867 s each on 8 vCPUs (AMD EPYC, Intel Xeon).", "DD-RSH-CAM single point, with a search for lower states, in our DFT code (50 atoms): 24 s on one H200.", "DD-RSH-CAM relaxation, with a search for lower states, in our DFT code (50 atoms): 12 s on one H200.", "DD-RSH-CAM band edges of the host in our DFT code, 2 runs (2 atoms): 10 to 13 s each on 16 vCPUs (AMD EPYC).", "DD-RSH-CAM relaxation of the host's own cell in our DFT code (2 atoms): 9 s on 8 vCPUs (AMD EPYC).", "DD-RSH-CAM relaxation, with a search for lower states, in our DFT code, 5 runs (50 atoms): 1,892 to 5,040 s each on 8 vCPUs (Intel Xeon).", "HSE06 single point of a reference in our DFT code, 2 runs (1 to 2 atoms): 14 to 18 s each on 8 vCPUs (AMD EPYC).", "r²SCAN+rVV10 single point, with a search for lower states, in our DFT code, 2 runs (50 atoms): 38 to 119 s each on 8 vCPUs (AMD EPYC).", "r²SCAN+rVV10 single point of a reference in our DFT code, 2 runs (1 to 2 atoms): 3 to 8 s each on 8 vCPUs (AMD EPYC, Intel Xeon)."]}